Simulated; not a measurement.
{"formula": "Mg2Pd3Sn", "space_group": "Cmmm", "property": "band gap", "method": {"name": "HSE06, without phonons or spin–orbit coupling", "program": "dft", "known_error": "In our tests HSE06 closed several narrow gaps, of up to 0.3 eV, and an optical one of 0.75 eV. A zero can also be false where the real crystal has a lower symmetry."}, "values": {"band_gap_eV": 0.0, "band_gap_with_spin_orbit_eV": null}, "structure": {"cell": {"a": 4.453, "b": 13.404, "c": 3.315}, "sites": [["Mg", "4i", 0, 0.3299, 0], ["Pd", "2c", 0.5, 0, 0.5], ["Pd", "4j", 0, 0.1655, 0.5], ["Sn", "2a", 0, 0, 0]], "relaxed_in": "r²SCAN", "starting_structure": "a calculated one from the Alexandria database"}, "ground_state": {"method": "r²SCAN", "program": "dft", "energy_above_hull_meV_per_atom": 34, "band_gap_eV": 0.0, "band_gap_with_spin_orbit_eV": 0.0, "magnetic_order": "none"}, "notes_on_the_results": {"notes": ["HSE06 with spin–orbit coupling wasn't run, since so plain a metal would have no gap with it either.", "The remaining notes are on the crystal's structure and ground state.", "The crystal lies 34 meV per atom above another structure of this formula, one from Alexandria in space group P-3m1."]}, "run_times": {"this_property": ["HSE06 single point with band energies (6 atoms, 144 k-points, bands at 11 k-points): 13 s on 16 vCPUs (AMD EPYC)."]}}